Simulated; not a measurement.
{"formula": "C22H42", "space_group": "P-1", "property": "orbital make-up of the electronic states", "method": {"name": "r²SCAN+rVV10, with Löwdin's projections of the states", "program": "our DFT code", "known_error": "In our tests on 61 crystals, our DFT code and VASP agreed within 0.05 eV on a centre and 1 point on a share nine times in ten, but another choice of orbitals often changes a share by 10 to 60% of itself, and typically moves a centre by 0.1 eV, or by 0.3 for an early metal's d and 0.7 for a metal's p."}, "notes": ["Our DFT code projects the states on free atoms' orbitals, made orthogonal by Löwdin's method, and our own script averages over energy, so counts and shares are approximate.", "A shell's centre is the mean energy of the middle 80% of its filled states, over all its element's atoms, and its marks are the means around their 10% and 90% points. Its count includes its share of the bonds, so a formally empty shell has one too.", "Energies are from the valence-band top, and states are counted down to −12 eV, or −17 for C 2p. A shell may have gaps between its marks, so its centre is a mean and needn't be a level. Weight in a distant band can pull a mark far out, and the centre too.", "The shares of the highest filled and the lowest empty state are means over any states that are degenerate with them. Those within 0.3 eV can differ, since a flatter band nearby can outweigh that state.", "The rest of the states lies in shells that aren't named, such as most elements' outer s, or in no orbital, as between the atoms.", "The remaining notes are on the crystal's structure and ground state.", "In a crystal of molecules, the gap in r²SCAN+rVV10 was typically 35 to 45% narrower than by G₀W₀ in our tests."], "structure": {"cell": {"a": 6.072, "b": 8.08, "c": 10.425, "alpha": 87.68, "beta": 87.51, "gamma": 68.33}, "sites": [["C", "2i", 0.0145, 0.2264, 0.3003], ["C", "2i", 0.0152, 0.9213, 0.2514], ["C", "2i", 0.0448, 0.2811, 0.4161], ["C", "2i", 0.0817, 0.5512, 0.5119], ["C", "2i", 0.1389, 0.4709, 0.8109], ["C", "2i", 0.1695, 0.0346, 0.262], ["C", "2i", 0.1788, 0.6476, 0.7889], ["C", "2i", 0.1866, 0.709, 0.926], ["C", "2i", 0.3134, 0.0305, 0.1357], ["C", "2i", 0.3528, 0.9357, 0.3631], ["C", "2i", 0.4244, 0.617, 0.7262], ["H", "2i", 0.0378, 0.5022, 0.146], ["H", "2i", 0.064, 0.0923, 0.6546], ["H", "2i", 0.0351, 0.7089, 0.9856], ["H", "2i", 0.128, 0.0245, 0.8157], ["H", "2i", 0.1262, 0.7879, 0.22], ["H", "2i", 0.1531, 0.3969, 0.7242], ["H", "2i", 0.1394, 0.5895, 0.418], ["H", "2i", 0.1863, 0.1892, 0.4728], ["H", "2i", 0.2069, 0.0576, 0.0509], ["H", "2i", 0.2419, 0.4607, 0.5566], ["H", "2i", 0.2009, 0.8386, 0.9307], ["H", "2i", 0.2698, 0.9225, 0.4561], ["H", "2i", 0.2683, 0.3845, 0.8782], ["H", "2i", 0.3445, 0.6126, 0.9703], ["H", "2i", 0.4003, 0.1273, 0.1362], ["H", "2i", 0.4426, 0.5692, 0.6288], ["H", "2i", 0.4515, 0.8984, 0.1253], ["H", "2i", 0.4521, 0.8012, 0.3297], ["H", "2i", 0.4797, 0, 0.3763], ["H", "2i", 0.4582, 0.7409, 0.7211], ["H", "2i", 0.4364, 0.4801, 0.2167]], "relaxed_in": "r²SCAN+rVV10", "starting_structure": "a measured one from the Crystallography Open Database"}, "values": {"filled_shells": {"C 2p": {"electrons_per_atom": 3.2, "centre_eV": -4.6, "lower_mark_eV": -9.7, "upper_mark_eV": -1.8}, "H 1s": {"electrons_per_atom": 0.7, "centre_eV": -4.5, "lower_mark_eV": -8.2, "upper_mark_eV": -2.4}}, "shares_within_0.3_eV_of_the_valence_band_top_percent": {"C 2p": 92, "H 1s": 6, "the rest": 3}, "shares_within_0.3_eV_of_the_conduction_band_bottom_percent": {"C 2p": 77, "H 1s": 9, "the rest": 15}, "shares_of_the_highest_filled_state_percent": {"C 2p": 93, "H 1s": 5, "the rest": 2}, "shares_of_the_lowest_empty_state_percent": {"C 2p": 74, "H 1s": 11, "the rest": 15}}, "ground_state": {"method": "r²SCAN+rVV10", "program": "our DFT code", "energy_above_hull_meV_per_atom": 84, "magnetic_order": "none"}, "notes_on_the_results": {"notes": ["The remaining notes are on the crystal's structure and ground state.", "Its volume ends 7% smaller than in the measured structure from which it began. The calculation leaves out thermal and zero-point expansion."]}, "run_times": {"this_property": ["Our DFT code, r²SCAN+rVV10 single point with density of states (64 atoms, 60 k-points, 480-point k-mesh for the density of states): 95 s on 16 vCPUs (AMD EPYC)."]}}